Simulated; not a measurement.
{"formula": "MnTe2O5", "space_group": "Pbcn", "property": "altermagnetism and spin splitting", "method": {"name": "r²SCAN+U (U = 1.7 eV on Mn)", "program": "dft", "known_error": "Its classing of a given order agreed with a second analysis for all 137 antiferromagnets in our tests, and r²SCAN overstated the largest splitting by 40% in the one metal that we set against photoemission (Yang et al., arXiv:2405.12575)."}, "notes": ["A mean splitting is over a k-mesh with points where symmetry allows no splitting, which in our tests made it typically 5% too low, and can hide most of a small one.", "The search can miss an order that alternates from cell to cell, which would be no altermagnet. In our tests on 166 altermagnets that such a search had put below all other sorts of order, a missed one cut that lead by over 25% in a quarter of them, and lay below the altermagnet in two.", "The remaining notes are on the crystal's structure and ground state.", "A real form can lie above another if it is made at high pressure or temperature. DFT can also misrank two forms, as r²SCAN puts rutile above anatase, and hcp Co above bcc.", "In our tests on oxides of divalent Mn or Ni, the gap in r²SCAN with a U was mostly too narrow, by up to 1.8 eV.", "r²SCAN+U can choose the wrong magnetic order, or give one to a crystal that really has none."], "caution": "Some of these results are doubtful; see the notes after them.", "values": {"is_altermagnet": true, "largest_spin_moment_within_a_sphere_μB": 4.25, "wave_type": "d", "mean_splitting_in_the_top_1_eV_of_filled_states_eV": 0.04, "mean_splitting_in_the_bottom_1_eV_of_empty_states_eV": 0.023, "largest_splitting_in_those_filled_states_eV": 0.184, "is_clearly_below_other_sorts_of_order": false, "best_other_order_less_best_altermagnet_meV_per_magnetic_atom": 0.2}, "structure": {"cell": {"a": 7.362, "b": 10.95, "c": 6.164}, "sites": [["Mn", "4c", 0, 0.0572, 0.25], ["Te", "8d", 0.1316, 0.3445, 0.0163], ["O", "4c", 0, 0.4347, 0.25], ["O", "8d", 0.1554, 0.0656, 0.5488], ["O", "8d", 0.1935, 0.2101, 0.1876]], "relaxed_in": "r²SCAN+U (U = 1.7 eV on Mn)", "starting_structure": "a measured one from the Crystallography Open Database"}, "ground_state": {"method": "r²SCAN+U", "program": "dft", "energy_above_hull_meV_per_atom": 13, "magnetic_order": "antiferromagnetic"}, "notes_on_the_results": {"notes": ["In the calculated order, spins are parallel out to 6.16 Å, and opposed in all of the Mn–Mn pairs at 6.39 Å and in all at 6.60 Å. The real crystal's pattern can be another.", "It is an altermagnet, of d-wave type. No translation or inversion takes one spin's atoms to the other's, but a twofold screw rotation does. So the two spins' bands are split, with a sign that changes across two surfaces through Γ. Of the orders that were searched, the best that isn't an altermagnet lies within 0.5 meV per Mn of it, which is too close to rank. That compares the best order of each sort on the structure and k-points of the search's rougher runs, and so leaves out what each gains by relaxing. Some planes of its magnetic atoms lie 5.4 Å apart, and with the spins reversed in every other period across those it would be no altermagnet. With no atom moved, that order lies within 0.5 meV per Mn of it, which is too close to rank. The energy that is given for the best other order counts that one too.", "The splittings leave out spin–orbit coupling, and are between each band and the same band of the other spin at its k-point. The largest splitting found in the top 1 eV of the filled states is 0.18 eV, between −0.20 and −0.02 eV from the valence top, at a point near k = (0.25, 0.33, 0.2). Bands are paired in order of energy, which understates a splitting where they cross. Here k is in the reciprocal axes of the conventional cell.", "The remaining notes are on the crystal's structure and ground state.", "Another structure of this formula, a measured one (COD 9009835) in space group P4_2/nbc, lies 10 meV per atom below the crystal."]}, "run_times": {"this_property": ["r²SCAN+U single point, 2 runs (spin-polarised): 12 s (32 atoms, 24 k-points) and 22 s (64 atoms, 12 k-points) on 16 vCPUs (AMD EPYC)."]}}